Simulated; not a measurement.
{"formula": "LaScNi2", "space_group": "Amm2", "property": "electric field gradients and quadrupole couplings", "method": {"name": "r²SCAN", "program": "our DFT code", "known_error": "In our tests on 74 crystals, 83 quadrupole couplings of various elements lay typically 10% from the measured ones, and within 25% four times in five, though small ones can be far off."}, "notes": ["The gradients are for atoms at rest. Vzz is the tensor's principal value of largest size. A coupling is the size of eQVzz/h, for the isotope's tabulated quadrupole moment Q (Stone, IAEA, INDC(NDS)-0833, 2021). A site's number counts its element's sites in the structure's order."], "caution": "Some of these results are doubtful; see the notes after them.", "values": {"sites": {"La": {"Vzz_1e21_V_per_m2": -8.73, "asymmetry": 0.46, "isotope": "139La", "quadrupole_coupling_size_MHz": 43.5, "highest_NQR_line_MHz": 9.11}, "Sc": {"Vzz_1e21_V_per_m2": -1.63, "asymmetry": 0.51, "Vzz_axis": "along b", "isotope": "45Sc", "quadrupole_coupling_size_MHz": 8.69, "highest_NQR_line_MHz": 1.81}, "Ni1": {"Vzz_1e21_V_per_m2": -6.7, "asymmetry": 0.85, "isotope": "61Ni", "quadrupole_coupling_size_MHz": 26.3, "highest_NQR_line_MHz": 14.6}, "Ni2": {"Vzz_1e21_V_per_m2": 5.12, "asymmetry": 0.04, "isotope": "61Ni", "quadrupole_coupling_size_MHz": 20.1, "highest_NQR_line_MHz": 10.0}}}, "structure": {"cell": {"a": 4.309, "b": 3.598, "c": 9.987}, "sites": [["La", "2a", 0, 0, 0], ["Sc", "2b", 0.5, 0, 0.2762], ["Ni", "2a", 0, 0, 0.7261], ["Ni", "2b", 0.5, 0, 0.5821]], "relaxed_in": "r²SCAN", "starting_structure": "a calculated one from the Alexandria database"}, "ground_state": {"method": "r²SCAN", "program": "our DFT code", "energy_above_hull_meV_per_atom": 80, "magnetic_order": "none"}, "notes_on_the_results": {"notes": ["The gradient at Ni1 and Ni2 is less sure than the known error says. In our repeats of gradients over 0.3 × 10²¹ V/m² that passed our other checks, our DFT code's and VASP's sizes differed by over a quarter at 17 of 48 sites of Ni and 12 of 44 of Ir, against 4% of all others.", "At La, Ni1 and Ni2, a coarser mesh of k-points may change the gradient by up to a quarter, or by 0.04 × 10²¹ V/m² where it is small.", "Where the asymmetry is near 1, Vzz's sign and axis say little."]}, "run_times": {"this_property": ["Our DFT code, r²SCAN single point with electric field gradients, 2 runs (4 atoms): 24 s (5,040 k-points) and 64 s (13,182 k-points) on 16 vCPUs (AMD EPYC)."]}}